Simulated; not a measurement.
{"formula": "Ba2NiWO6", "space_group": "Fm-3m", "property": "sound speeds, the Debye temperature, and rough estimates of the thermal conductivity", "method": {"name": "Christoffel's equation for sound, starting from the crystal as relaxed in LAK", "program": "VASP 6.6.1", "run_in": "LAK", "by_quantity": ["Debye temperature, longitudinal speed of sound, transverse speed of sound: LAK, from the elastic constants"], "in_general": "The elastic constants, from strained cells in the ground state's own method, give the speeds and the Debye temperature. Cahill's model gives the conductivity of a glass, and Slack's formula a rough one for the crystal, with no scattering calculated and the anharmonicity guessed from Poisson's ratio. In our test on 51 measured crystals, with r²SCAN's elastic constants, Slack's was typically off by a factor of 2.6, either way. The ground state's own program gives the stresses. Our own scripts fit the elastic constants to them, and apply the published formulas."}, "caution": "Some of these results are doubtful; see the notes after them.", "structure": {"cell": {"a": 8.159}, "sites": [["Ba", "8c", 0.25, 0.25, 0.25], ["Ni", "4a", 0, 0, 0], ["W", "4b", 0.5, 0.5, 0.5], ["O", "24e", 0.2624, 0, 0]], "relaxed_in": "LAK", "starting_structure": "a measured one from the Crystallography Open Database"}, "values": {"longitudinal_sound_speed_of_a_polycrystal_in_km/s": 5.6, "shear_sound_speed_of_a_polycrystal_in_km/s": 3.07, "Debye_mean_of_the_sound_speeds_in_km/s": 3.4, "highest_sound_speed_in_any_direction_in_km/s": 5.92, "lowest_sound_speed_in_any_direction_in_km/s": 2.54, "acoustic_impedance_of_a_polycrystal_in_MRayl": 42.0, "Debye_temperature_from_the_elastic_constants_in_K": 424, "least_lattice_thermal_conductivity_at_300_K_by_Cahill's_model_in_W/(m_K)": 1.0, "lattice_thermal_conductivity_at_300_K_by_Slack's_formula_in_W/(m_K)": 8.8}, "notes_on_the_results": {"notes": ["Sound, from the elastic constants by VASP's LAK: in a polycrystal 5.60 km/s lengthwise and 3.07 in shear, from a bulk modulus of 141 GPa, a shear modulus of 70.6 GPa and a density of 7.50 g/cm³. Its acoustic impedance is 42.0 MRayl.", "The three waves' speeds in km/s are 5.23, 3.49 and 3.49 along a. Over all directions they range from 2.54 to 5.92.", "Debye temperature: 424 K, from a mean speed of 3.40 km/s, which is over the single crystal's directions and weights the slowest waves most.", "Cahill's model gives 1.00 W/(m K) at 300 K for the conductivity that its lattice would have as a glass, which is roughly the least that it could have.", "Slack's formula gives 8.8 W/(m K) at 300 K, for 10 atoms in the primitive cell and a Grüneisen parameter of 1.69, which is only guessed from Poisson's ratio, 0.29. No scattering of phonons was calculated.", "The constants are rough, as the moments change abruptly under strain."], "on_the_method": {"caveats": ["The constants are rough, as the moments change abruptly under strain."]}}, "run_times": {"this_calculation": ["The learned potential PET-OMat, finite-difference Hessian to precondition DFT's relaxation, 5 runs (20 atoms): 10 to 12 s each on 4 vCPUs, summing to 54 s.", "VASP, LAK relaxation in a fixed cell for the elastic constants, 5 runs (20 atoms, 64 k-points, spin-polarised): from 9.9 min (2 steps) to 22 min (5 steps) on 16 vCPUs, summing to 91 min.", "Together these used 24 vCPU-hours."]}}